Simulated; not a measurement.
{"formula": "RbNaZrO3", "space_group": "C2/c", "property": "effective masses", "method": {"name": "r²SCAN without spin–orbit coupling or phonons, as the bare bands' conductivity masses, averaged over each edge's carriers at 300 K", "program": "The DFT code and BoltzTraP2 26.3.1", "known_error": "We have no test on bands as narrow as its holes', whose masses depend strongly on the functional, and whose real carriers often hop as small polarons, while in our tests the electrons' masses of 12 semiconductors were 8% off HSE06's."}, "notes": ["A carrier's mass is the harmonic mean over directions.", "The distance to the next band is the least at one k-point, among the states within 0.1 eV of the edge.", "Coordinates of k are in the reciprocal axes of the conventional cell.", "The remaining notes are on the crystal's structure and ground state.", "The gap in r²SCAN is typically 20 to 30% too narrow, by our tests."], "structure": {"cell": {"a": 6.017, "b": 11.456, "c": 5.853, "beta": 92.68}, "sites": [["Rb", "4e", 0, 0.2321, 0.25], ["Na", "4e", 0, 0.9261, 0.25], ["Zr", "4e", 0, 0.557, 0.25], ["O", "4e", 0, 0.7242, 0.25], ["O", "8f", 0.2224, 0.4914, 0.5002]], "relaxed_in": "r²SCAN", "starting_structure": "a calculated one from the Alexandria database"}, "values": {"electron_mass_mₑ": 0.53, "electron_masses_by_direction_mₑ": {"along b": 0.47, "along [101]": 0.56, "at 3° from [10−1]": 0.59}, "electron_density_of_states_mass_mₑ": 0.53, "effective_density_of_conduction_states_at_300_K_per_cm3": 9.7e+18, "conduction_bottom_at": "Γ", "distance_to_the_next_conduction_band_eV": 0.67, "hole_mass_mₑ": 3.4, "hole_masses_by_direction_mₑ": {"at 14° from [10−1]": 2.0, "at 16° from [101]": 2.7, "along b": 35}, "hole_density_of_states_mass_mₑ": 9.2, "effective_density_of_valence_states_at_300_K_per_cm3": 7e+20, "valence_top_at": "zone-boundary point k = (0, 1, 0)", "distance_to_the_next_valence_band_eV": 0.0}, "ground_state": {"method": "r²SCAN", "program": "dft", "energy_above_hull_meV_per_atom": 26, "magnetic_order": "none"}, "run_times": {"this_property": ["r²SCAN single point with band energies, 5 runs (12 atoms, 48 k-points): from 4 s (bands at 88 k-points) to 21 s (bands at 292 k-points) on 16 vCPUs, summing to 61 s.", "BoltzTraP2, band interpolation and Boltzmann transport (12 atoms, 7 bands, 606 irreducible k-points): 10 s on 4 vCPUs (AMD EPYC).", "Together these used 17 vCPU-minutes."]}}